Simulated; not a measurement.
{"formula": "V6IrSn", "space_group": "Pm-3", "property": "Mössbauer parameters", "of": {"nucleus": "119Sn"}, "method": {"name": "r²SCAN", "program": "dft", "known_error": "In our tests its isomer shifts missed 27 measured ones by 0.12 mm/s on average, and its splittings were typically a quarter off, and too large for tin(II)."}, "notes": ["The parameters are for atoms at rest. Velocities are for the γ ray of 23.87 keV.", "The isomer shift is against CaSnO₃ or SnO₂, from the density at the nucleus by a straight line that is fitted to the measured shifts of 27 sites. How well it ranks similar crystals hasn't been tested.", "The values leave out spin–orbit coupling."], "structure": {"cell": {"a": 4.842}, "sites": [["V", "6f", 0.2383, 0, 0.5], ["Ir", "1a", 0, 0, 0], ["Sn", "1b", 0.5, 0.5, 0.5]], "relaxed_in": "r²SCAN", "starting_structure": "a calculated one, made by putting other elements into a structure from the Materials Project or the Crystallography Open Database and relaxing it with the learned potential PET-OMat"}, "values": {"sites": {"Sn": {"isomer_shift_mm_per_s": 1.49, "quadrupole_splitting_mm_per_s": 0}}}, "ground_state": {"method": "r²SCAN", "program": "dft", "energy_above_hull_meV_per_atom": 68, "magnetic_order": "none"}, "notes_on_the_results": {"notes": ["By Löwdin's projections, Sn's valence shell holds 1.32 s and 3.35 p electrons. These counts move charge from anions to cations, so they compare only between sites with like neighbours, and to about 0.03 electron. In a few test crystals an s electron was worth about +3.6 mm/s of shift, and a p electron −0.4."]}, "run_times": {"this_property": ["r²SCAN single point with electric field gradients (8 atoms, 3,456 k-points): 10 s on 16 vCPUs (Intel Xeon).", "r²SCAN single point with electric field gradients (8 atoms, 13×13×13 k-mesh): 19 s on 4 vCPUs (AMD EPYC).", "r²SCAN single point (8 atoms, 864 k-points): 14 s on 4 vCPUs (AMD EPYC).", "Together these used 4.9 vCPU-minutes."]}}